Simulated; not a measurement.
{"formula": "Rb2V3O8", "space_group": "P4bm", "property": "effective masses", "method": {"name": "r²SCAN+U without spin–orbit coupling or phonons, as the bare bands' conductivity masses, averaged over each edge's carriers at 300 K", "program": "The DFT code and BoltzTraP2 26.3.1"}, "notes": ["A carrier's mass is the harmonic mean over directions.", "The distance to the next band is the least at one k-point, among the states within 0.1 eV of the edge.", "A density-of-states mass is that of one band with both spins which would hold as many carriers.", "The moments are held in their order, which a real crystal may have lost at 300 K. Another order, even of nearly the same energy, can halve or double a heavy mass.", "Values are capped at 50 mₑ. A heavier mass is only rough, and the interpolation's noise can make it far too light.", "These masses can depend strongly on the U, and with the same U two codes differed by a quarter in one of our tests. Real carriers in such a crystal may hop as small polarons, which are left out.", "The remaining notes are on the crystal's structure and ground state.", "r²SCAN+U can choose the wrong magnetic order, or give one to a crystal that really has none.", "A U can give moments to a compound with one d electron that really has none, as it does the metal SrVO₃, and VO₂, whose ions really pair."], "caution": "Some of these results are doubtful; see the notes after them.", "structure": {"cell": {"a": 8.898, "c": 5.614}, "sites": [["Rb", "4c", 0.1698, 0.6698, 0], ["V", "2a", 0, 0, 0.4695], ["V", "4c", 0.3664, 0.8664, 0.4749], ["O", "2a", 0, 0, 0.7546], ["O", "2b", 0.5, 0, 0.3594], ["O", "4c", 0.3703, 0.8703, 0.7655], ["O", "8d", 0.085, 0.1929, 0.3672]], "relaxed_in": "r²SCAN+U (U = 1 eV on V)", "starting_structure": "a calculated one from the Materials Project"}, "values": {"electron_mass_mₑ": 12, "electron_masses_by_direction_mₑ": {"in the ab plane": 8.9, "along c": 30}, "electron_density_of_states_mass_mₑ": 9.1, "effective_density_of_conduction_states_at_300_K_per_cm3": 6.9e+20, "conduction_bottom_at": "Γ", "distance_to_the_next_conduction_band_of_its_spin_eV": 0.0, "distance_to_the_conduction_bottom_of_the_other_spin_eV": 0.04, "hole_mass_mₑ": 7.7, "hole_masses_by_direction_mₑ": {"in the ab plane": 5.2, "along c": "over 50"}, "hole_density_of_states_mass_mₑ": 6.3, "effective_density_of_valence_states_at_300_K_per_cm3": 4e+20, "valence_top_at": "Γ", "distance_to_the_next_valence_band_of_its_spin_eV": 0.0, "distance_to_the_valence_top_of_the_other_spin_eV": 2.03}, "ground_state": {"method": "r²SCAN+U", "program": "dft", "energy_above_hull_meV_per_atom": 0, "magnetic_order": "ferromagnetic", "kind_of_order_is_decided_in_this_method": false}, "notes_on_the_results": {"notes": ["Holes, whose edge lies at Γ: 5.16 mₑ in the ab plane and over 380 along c, with a harmonic mean of 7.68. Their density-of-states mass, that of one band with both spins which would hold as many carriers as all their valleys do, is 6.30 mₑ. At the edge's own wavevector, the next band of its spin lies 0.34 eV lower. Among the states within 0.1 eV of the edge, that vertical distance falls to zero. The other spin's edge lies about 2.03 eV lower.", "The gap of these bands, 1.73 eV, is well under HSE06's, 3.03, but HSE06 can overstate the gaps of such compounds, so either may be the nearer.", "The remaining notes are on the crystal's structure and ground state.", "The magnetic order is undecided, since the lowest states are too close to rank with confidence."], "on_the_method": {"known_error": "We have no test on magnets or on bands as narrow as its electrons' and holes', whose masses depend strongly on the functional and the U, and whose real carriers often hop as small polarons."}}, "run_times": {"this_property": ["r²SCAN+U single point with band energies, 7 runs (26 atoms, 128 k-points, spin-polarised): from 32 s (bands at 2 k-points) to 3.4 min (bands at 320 k-points) on 16 vCPUs (AMD EPYC), summing to 11 min.", "BoltzTraP2, band interpolation and Boltzmann transport (26 atoms, 13 bands, 352 irreducible k-points): 9 s on 4 vCPUs (AMD EPYC).", "Together these used 3.0 vCPU-hours."]}}